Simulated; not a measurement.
{"material": "amorphous SmYO₃ on 4H-SiC", "family": "amorphous insulators on GaN and silicon carbide", "design": {"channel": "4H-SiC", "host": "Y", "guest": "Sm", "share": 0.5, "nitrogen": 0}, "what": "one periodic stack of amorphous SmYO₃ and 4H-SiC(0001), with two interfaces", "formula": "Sm18Y18C120H24O66Si120", "method": "Quenched from the melt with the learned potential PET-MAD, and partly relaxed in r²SCAN (our DFT code) with the channel's inner planes held. The barriers use this stack's line-up, HSE06 edges for the channel, and dielectric-dependent PBE0 edges for the vibrating glass. The channel is two mirrored halves, whose backs are capped with hydrogen and face each other across a gap.", "check_against_measurements": {"summary": "Barriers for holes were compared with 18 photoemission values from three groups, mostly of simple oxides on GaN. A change of insulator within one group's values was 0.63 eV off, against 1.03 eV for predicting no change, but among the metal oxides alone it was hardly better than predicting no change. Barriers for electrons failed the same check (1.6 eV off, no better than no change), and oxynitrides, the interface's own dipole and the other properties are unchecked.", "properties": {"barrier for holes": {"bar": "missed, with an error in a change of 0.63 eV, where 0.5 was allowed and predicting no change gives 1.03", "least_change_taken_as_resolved": "0.65 eV"}}, "failed": {"barrier for electrons": "an error in a change of 1.63 eV, against a bar of 0.50 and 1.60 for predicting no change"}}, "known_limit": "Against 12 measured cases on GaN and SiC, ten of this method's conduction edges were within about 0.8 eV, as often high as low. MgO's was about 3 eV too low, and that of an oxide of Al and Ti 1.5 eV too high. So a change in the barrier for electrons between insulators was no better than predicting none. Where our DFT code holds a lanthanide's 4f shell in the core, it uses pslibrary's PAW files with an added f projector. That projector was set by agreement with VASP, so a repeat in VASP isn't wholly independent.", "caveats": ["The learned potential treated Sm as Y. DFT has Sm with its 4f shell in the core, so the edges leave out any 4f levels.", "By our own rule, a cell is partly crystallised if its cations' strongest Bragg peak is over half a perfect crystal's. Glassy ones have 0.15 to 0.4 of it, and some lie between.", "The hybrid's gaps of these glasses can miss those of real films by about 2 eV either way. Silica's is 9.9 eV against a measured 8.9 (Afanas'ev and Stesmans, 2000), and MgO's barriers on GaN are 2.3 eV for holes and 0.1 for electrons, against a measured 1.2 and 2.8 (Supardan and colleagues, 2019)."], "caution": "Some of these results are doubtful; see the notes after them.", "quench_ps": 13.8, "partly_crystallised": false, "strongest_bragg_peak_of_the_cations": 0.47, "barriers_ev": {"electrons": 0.13, "holes": 2.167}, "r2scan_gap_at_one_k_point_ev": 0.766, "largest_force_left_ev_angstrom": 0.104, "structure_from_learned_potential": {"lattice_angstrom": [[9.228, 5.328, 0.0], [-9.228, 5.328, 0.0], [0.0, 0.0, 45.243]], "sites_fractional": [["Si", 0.9978, 0.5052, 0.6065], ["Si", 0.1641, 0.8353, 0.6068], ["Si", 0.0004, 0.0057, 0.6072], ["Si", 0.1662, 0.3406, 0.606], ["Si", 0.3309, 0.6722, 0.6052], ["Si", 0.3333, 0.1709, 0.6064], ["Si", 0.5007, 0.5063, 0.6054], ["Si", 0.6694, 0.8428, 0.6052], ["Si", 0.4973, 0.0017, 0.6058], ["Si", 0.6661, 0.3368, 0.6032], ["Si", 0.8307, 0.6723, 0.606], ["Si", 0.8347, 0.1734, 0.6061], ["C", 0.1638, 0.6701, 0.5914], ["C", 0.3312, 0.0031, 0.5923], ["C", 0.1675, 0.1723, 0.5924], ["C", 0.334, 0.505, 0.5916], ["C", 0.4998, 0.8373, 0.5912], ["C", 0.4986, 0.3375, 0.5917], ["C", 0.6659, 0.6722, 0.5915], ["C", 0.836, 0.0075, 0.5915], ["C", 0.6654, 0.1687, 0.5917], ["C", 0.8321, 0.5054, 0.5916], ["C", 0.9989, 0.8373, 0.5923], ["C", 0.9994, 0.3391, 0.5917], ["Si", 0.1659, 0.6672, 0.5502], ["Si", 0.3324, 0.0001, 0.5505], ["Si", 0.1666, 0.1674, 0.5507], ["Si", 0.3334, 0.5007, 0.5502], ["Si", 0.4999, 0.8339, 0.5501], ["Si", 0.4997, 0.3338, 0.5499], ["Si", 0.6665, 0.6678, 0.5501], ["Si", 0.8342, 0.0015, 0.5503], ["Si", 0.6665, 0.1668, 0.55], ["Si", 0.8333, 0.5009, 0.55], ["Si", 0.9999, 0.8341, 0.5506], ["Si", 0.0001, 0.3343, 0.5504], ["C", 0.1667, 0.5, 0.5363], ["C", 0.3333, 0.8333, 0.5363], ["C", 0.1667, 1.0, 0.5363], ["C", 0.3333, 0.3333, 0.5363], ["C", 0.5, 0.6667, 0.5363], ["C", 0.5, 0.1667, 0.5363], ["C", 0.6667, 0.5, 0.5363], ["C", 0.8333, 0.8333, 0.5363], ["C", 0.6667, 1.0, 0.5363], ["C", 0.8333, 0.3333, 0.5363], ["C", 0.0, 0.6667, 0.5363], ["C", 0.0, 0.1667, 0.5363], ["Si", 0.1667, 0.5, 0.4944], ["Si", 0.3333, 0.8333, 0.4944], ["Si", 0.1667, 1.0, 0.4944], ["Si", 0.3333, 0.3333, 0.4944], ["Si", 0.5, 0.6667, 0.4944], ["Si", 0.5, 0.1667, 0.4944], ["Si", 0.6667, 0.5, 0.4944], ["Si", 0.8333, 0.8333, 0.4944], ["Si", 0.6667, 1.0, 0.4944], ["Si", 0.8333, 0.3333, 0.4944], ["Si", 0.0, 0.6667, 0.4944], ["Si", 0.0, 0.1667, 0.4944], ["C", 0.1667, 0.6667, 0.4805], ["C", 0.3333, 0.0, 0.4805], ["C", 0.1667, 0.1667, 0.4805], ["C", 0.3333, 0.5, 0.4805], ["C", 0.5, 0.8333, 0.4805], ["C", 0.5, 0.3333, 0.4805], ["C", 0.6667, 0.6667, 0.4805], ["C", 0.8333, 0.0, 0.4805], ["C", 0.6667, 0.1667, 0.4805], ["C", 0.8333, 0.5, 0.4805], ["C", 0.0, 0.8333, 0.4805], ["C", 0.0, 0.3333, 0.4805], ["Si", 0.1667, 0.6667, 0.4387], ["Si", 0.3333, 0.0, 0.4387], ["Si", 0.1667, 0.1667, 0.4387], ["Si", 0.3333, 0.5, 0.4387], ["Si", 0.5, 0.8333, 0.4387], ["Si", 0.5, 0.3333, 0.4387], ["Si", 0.6667, 0.6667, 0.4387], ["Si", 0.8333, 0.0, 0.4387], ["Si", 0.6667, 0.1667, 0.4387], ["Si", 0.8333, 0.5, 0.4387], ["Si", 0.0, 0.8333, 0.4387], ["Si", 0.0, 0.3333, 0.4387], ["C", 1.0, 0.5, 0.425], ["C", 0.1667, 0.8333, 0.425], ["C", 0.0, 0.0, 0.425], ["C", 0.1667, 0.3333, 0.425], ["C", 0.3333, 0.6667, 0.425], ["C", 0.3333, 0.1667, 0.425], ["C", 0.5, 0.5, 0.425], ["C", 0.6667, 0.8333, 0.425], ["C", 0.5, 1.0, 0.425], ["C", 0.6667, 0.3333, 0.425], ["C", 0.8333, 0.6667, 0.425], ["C", 0.8333, 0.1667, 0.425], ["Si", 1.0, 0.5, 0.3831], ["Si", 0.1667, 0.8333, 0.3831], ["Si", 0.0, 0.0, 0.3831], ["Si", 0.1667, 0.3333, 0.3831], ["Si", 0.3333, 0.6667, 0.3831], ["Si", 0.3333, 0.1667, 0.3831], ["Si", 0.5, 0.5, 0.3831], ["Si", 0.6667, 0.8333, 0.3831], ["Si", 0.5, 1.0, 0.3831], ["Si", 0.6667, 0.3333, 0.3831], ["Si", 0.8333, 0.6667, 0.3831], ["Si", 0.8333, 0.1667, 0.3831], ["C", 0.1667, 0.6667, 0.3692], ["C", 0.3333, 0.0, 0.3692], ["C", 0.1667, 0.1667, 0.3692], ["C", 0.3333, 0.5, 0.3692], ["C", 0.5, 0.8333, 0.3692], ["C", 0.5, 0.3333, 0.3692], ["C", 0.6667, 0.6667, 0.3692], ["C", 0.8333, 0.0, 0.3692], ["C", 0.6667, 0.1667, 0.3692], ["C", 0.8333, 0.5, 0.3692], ["C", 0.0, 0.8333, 0.3692], ["C", 0.0, 0.3333, 0.3692], ["H", 0.1667, 0.6667, 0.3455], ["H", 0.3333, 0.0, 0.3455], ["H", 0.1667, 0.1667, 0.3455], ["H", 0.3333, 0.5, 0.3455], ["H", 0.5, 0.8333, 0.3455], ["H", 0.5, 0.3333, 0.3455], ["H", 0.6667, 0.6667, 0.3455], ["H", 0.8333, 0.0, 0.3455], ["H", 0.6667, 0.1667, 0.3455], ["H", 0.8333, 0.5, 0.3455], ["H", 0.0, 0.8333, 0.3455], ["H", 0.0, 0.3333, 0.3455], ["Si", 0.0007, 0.4955, 0.9989], ["Si", 0.166, 0.8322, 0.9994], ["Si", 0.9997, 0.0001, 0.0002], ["Si", 0.1653, 0.3296, 0.0002], ["Si", 0.3345, 0.6673, 1.0], ["Si", 0.3295, 0.1594, 0.0004], ["Si", 0.4991, 0.4976, 0.9993], ["Si", 0.6698, 0.8375, 0.9998], ["Si", 0.4973, 0.9976, 0.9999], ["Si", 0.6683, 0.3336, 0.9979], ["Si", 0.8378, 0.6661, 0.9986], ["Si", 0.8295, 0.1635, 0.9998], ["C", 0.166, 0.6648, 0.0132], ["C", 0.3319, 0.9961, 0.0144], ["C", 0.1663, 0.1651, 0.0143], ["C", 0.3333, 0.4988, 0.0132], ["C", 0.5008, 0.833, 0.0138], ["C", 0.4998, 0.3312, 0.0125], ["C", 0.6678, 0.6657, 0.0122], ["C", 0.8343, 0.0007, 0.0144], ["C", 0.6642, 0.1662, 0.0132], ["C", 0.8343, 0.4983, 0.0129], ["C", 0.0001, 0.8331, 0.0136], ["C", 0.9988, 0.3299, 0.0137], ["Si", 0.1664, 0.6664, 0.0553], ["Si", 0.333, 0.9991, 0.0558], ["Si", 0.1664, 0.1663, 0.0558], ["Si", 0.3334, 0.4998, 0.0554], ["Si", 0.5001, 0.8334, 0.0556], ["Si", 0.5003, 0.3331, 0.0551], ["Si", 0.667, 0.6664, 0.055], ["Si", 0.8336, 0.0003, 0.0558], ["Si", 0.6662, 0.1669, 0.0553], ["Si", 0.8334, 0.4996, 0.055], ["Si", 0.9999, 0.8332, 0.0554], ["Si", 0.9997, 0.3327, 0.0555], ["C", 0.1667, 0.5, 0.0694], ["C", 0.3333, 0.8333, 0.0694], ["C", 0.1667, 1.0, 0.0694], ["C", 0.3333, 0.3333, 0.0694], ["C", 0.5, 0.6667, 0.0694], ["C", 0.5, 0.1667, 0.0694], ["C", 0.6667, 0.5, 0.0694], ["C", 0.8333, 0.8333, 0.0694], ["C", 0.6667, 1.0, 0.0694], ["C", 0.8333, 0.3333, 0.0694], ["C", 0.0, 0.6667, 0.0694], ["C", 0.0, 0.1667, 0.0694], ["Si", 0.1667, 0.5, 0.1113], ["Si", 0.3333, 0.8333, 0.1113], ["Si", 0.1667, 1.0, 0.1113], ["Si", 0.3333, 0.3333, 0.1113], ["Si", 0.5, 0.6667, 0.1113], ["Si", 0.5, 0.1667, 0.1113], ["Si", 0.6667, 0.5, 0.1113], ["Si", 0.8333, 0.8333, 0.1113], ["Si", 0.6667, 1.0, 0.1113], ["Si", 0.8333, 0.3333, 0.1113], ["Si", 0.0, 0.6667, 0.1113], ["Si", 0.0, 0.1667, 0.1113], ["C", 0.1667, 0.6667, 0.1252], ["C", 0.3333, 0.0, 0.1252], ["C", 0.1667, 0.1667, 0.1252], ["C", 0.3333, 0.5, 0.1252], ["C", 0.5, 0.8333, 0.1252], ["C", 0.5, 0.3333, 0.1252], ["C", 0.6667, 0.6667, 0.1252], ["C", 0.8333, 0.0, 0.1252], ["C", 0.6667, 0.1667, 0.1252], ["C", 0.8333, 0.5, 0.1252], ["C", 0.0, 0.8333, 0.1252], ["C", 0.0, 0.3333, 0.1252], ["Si", 0.1667, 0.6667, 0.167], ["Si", 0.3333, 0.0, 0.167], ["Si", 0.1667, 0.1667, 0.167], ["Si", 0.3333, 0.5, 0.167], ["Si", 0.5, 0.8333, 0.167], ["Si", 0.5, 0.3333, 0.167], ["Si", 0.6667, 0.6667, 0.167], ["Si", 0.8333, 0.0, 0.167], ["Si", 0.6667, 0.1667, 0.167], ["Si", 0.8333, 0.5, 0.167], ["Si", 0.0, 0.8333, 0.167], ["Si", 0.0, 0.3333, 0.167], ["C", 1.0, 0.5, 0.1808], ["C", 0.1667, 0.8333, 0.1808], ["C", 0.0, 0.0, 0.1808], ["C", 0.1667, 0.3333, 0.1808], ["C", 0.3333, 0.6667, 0.1808], ["C", 0.3333, 0.1667, 0.1808], ["C", 0.5, 0.5, 0.1808], ["C", 0.6667, 0.8333, 0.1808], ["C", 0.5, 1.0, 0.1808], ["C", 0.6667, 0.3333, 0.1808], ["C", 0.8333, 0.6667, 0.1808], ["C", 0.8333, 0.1667, 0.1808], ["Si", 1.0, 0.5, 0.2226], ["Si", 0.1667, 0.8333, 0.2226], ["Si", 0.0, 0.0, 0.2226], ["Si", 0.1667, 0.3333, 0.2226], ["Si", 0.3333, 0.6667, 0.2226], ["Si", 0.3333, 0.1667, 0.2226], ["Si", 0.5, 0.5, 0.2226], ["Si", 0.6667, 0.8333, 0.2226], ["Si", 0.5, 1.0, 0.2226], ["Si", 0.6667, 0.3333, 0.2226], ["Si", 0.8333, 0.6667, 0.2226], ["Si", 0.8333, 0.1667, 0.2226], ["C", 0.1667, 0.6667, 0.2365], ["C", 0.3333, 0.0, 0.2365], ["C", 0.1667, 0.1667, 0.2365], ["C", 0.3333, 0.5, 0.2365], ["C", 0.5, 0.8333, 0.2365], ["C", 0.5, 0.3333, 0.2365], ["C", 0.6667, 0.6667, 0.2365], ["C", 0.8333, 0.0, 0.2365], ["C", 0.6667, 0.1667, 0.2365], ["C", 0.8333, 0.5, 0.2365], ["C", 0.0, 0.8333, 0.2365], ["C", 0.0, 0.3333, 0.2365], ["H", 0.1667, 0.6667, 0.2602], ["H", 0.3333, 0.0, 0.2602], ["H", 0.1667, 0.1667, 0.2602], ["H", 0.3333, 0.5, 0.2602], ["H", 0.5, 0.8333, 0.2602], ["H", 0.5, 0.3333, 0.2602], ["H", 0.6667, 0.6667, 0.2602], ["H", 0.8333, 0.0, 0.2602], ["H", 0.6667, 0.1667, 0.2602], ["H", 0.8333, 0.5, 0.2602], ["H", 0.0, 0.8333, 0.2602], ["H", 0.0, 0.3333, 0.2602], ["O", 0.5007, 0.0432, 0.6988], ["O", 0.5035, 0.2348, 0.9064], ["Sm", 0.4044, 0.079, 0.7379], ["Sm", 0.7021, 0.5194, 0.7345], ["O", 0.3383, 0.8425, 0.8473], ["Sm", 0.202, 0.1276, 0.8005], ["O", 0.1641, 0.3251, 0.9637], ["O", 0.7602, 0.6669, 0.9097], ["O", 0.4755, 0.5467, 0.8549], ["O", 0.6143, 0.1917, 0.8468], ["O", 0.3209, 0.8492, 0.7504], ["Y", 0.812, 0.2044, 0.7479], ["O", 0.1928, 0.1194, 0.7507], ["O", 0.9846, 0.507, 0.6421], ["Y", 0.9943, 0.3519, 0.675], ["O", 0.8175, 0.1552, 0.9638], ["O", 0.6841, 0.8598, 0.6406], ["O", 0.8504, 0.0175, 0.7584], ["O", 0.8336, 0.1805, 0.702], ["O", 0.9927, 0.9123, 0.7963], ["Y", 0.4973, 0.5594, 0.804], ["Sm", 0.5928, 0.6856, 0.9341], ["O", 0.1, 0.6301, 0.9145], ["Sm", 0.9737, 0.9117, 0.7455], ["Sm", 0.8575, 0.5032, 0.9292], ["O", 0.5232, 0.778, 0.8075], ["O", 0.3867, 0.0947, 0.7931], ["O", 0.2017, 0.9035, 0.8986], ["Sm", 0.1092, 0.6858, 0.8686], ["O", 0.9649, 0.9977, 0.9036], ["Y", 0.1923, 0.5037, 0.9325], ["O", 0.9452, 0.1554, 0.8318], ["O", 0.5047, 0.5066, 0.6418], ["O", 0.4895, 0.9925, 0.9636], ["O", 0.8229, 0.6735, 0.6418], ["Y", 0.3156, 0.3461, 0.7339], ["Y", 0.1215, 0.6424, 0.7445], ["O", 0.3768, 0.2194, 0.7045], ["O", 0.1499, 0.8992, 0.7001], ["O", 0.4073, 0.6716, 0.907], ["Y", 0.1735, 0.0913, 0.6768], ["O", 0.6913, 0.5382, 0.813], ["Sm", 0.9772, 0.9758, 0.8577], ["Sm", 0.2491, 0.3656, 0.8597], ["O", 0.01, 0.0124, 0.6427], ["O", 0.6526, 0.0815, 0.7874], ["Sm", 0.4033, 0.0691, 0.8712], ["Y", 0.642, 0.149, 0.9316], ["Sm", 0.9308, 0.6638, 0.8036], ["Y", 0.5057, 0.7877, 0.8644], ["Y", 0.3839, 0.8738, 0.7979], ["O", 0.1451, 0.661, 0.7962], ["Y", 0.6746, 0.7073, 0.6745], ["Y", 0.3801, 0.2978, 0.9332], ["Sm", 0.7257, 0.6084, 0.8633], ["O", 0.029, 0.404, 0.7559], ["Y", 0.6637, 0.0166, 0.6742], ["O", 0.9997, 0.0049, 0.9638], ["Sm", 0.327, 0.8396, 0.6774], ["O", 0.6769, 0.8505, 0.964], ["O", 0.8365, 0.7634, 0.7075], ["O", 0.1666, 0.8366, 0.9632], ["O", 0.2261, 0.1415, 0.8499], ["O", 0.3447, 0.1814, 0.6426], ["O", 0.1663, 0.356, 0.6417], ["O", 0.6754, 0.3381, 0.961], ["O", 0.4966, 0.998, 0.6414], ["O", 0.6461, 0.2936, 0.7504], ["Sm", 0.0755, 0.4259, 0.8041], ["O", 0.5083, 0.4912, 0.7596], ["O", 0.5167, 0.5018, 0.6984], ["O", 0.1619, 0.8311, 0.6427], ["O", 0.1375, 0.6087, 0.6952], ["O", 0.5039, 0.7693, 0.6865], ["O", 0.21, 0.325, 0.9073], ["O", 0.8526, 0.6679, 0.9623], ["O", 0.3379, 0.6704, 0.9635], ["O", 0.0036, 0.484, 0.9628], ["O", 0.4933, 0.4933, 0.9619], ["O", 0.8665, 0.407, 0.8127], ["Sm", 0.5476, 0.3364, 0.6724], ["Y", 0.973, 0.6773, 0.6766], ["O", 0.5157, 0.9701, 0.8986], ["O", 0.8323, 0.1824, 0.6419], ["O", 0.2629, 0.3706, 0.8056], ["Y", 0.3423, 0.5317, 0.6726], ["Sm", 0.8457, 0.3044, 0.8606], ["Sm", 0.0118, 0.8571, 0.9319], ["O", 0.8589, 0.2633, 0.9085], ["O", 0.7349, 0.8409, 0.851], ["O", 0.9626, 0.7577, 0.8492], ["O", 0.3169, 0.1431, 0.9647], ["Sm", 0.6283, 0.2707, 0.8019], ["O", 0.1129, 0.4715, 0.854], ["O", 0.3235, 0.6755, 0.6406], ["O", 0.7682, 0.4689, 0.6917], ["Y", 0.3279, 0.8393, 0.9309], ["Y", 0.9799, 0.1617, 0.933], ["Y", 0.7656, 0.9728, 0.804], ["O", 0.8524, 0.4994, 0.878], ["O", 0.929, 0.6686, 0.7544], ["O", 0.1801, 0.3365, 0.6977]]}, "structure_after_r2scan": {"lattice_angstrom": [[9.228, 5.328, 0.0], [-9.228, 5.328, 0.0], [0.0, 0.0, 45.243]], "sites_fractional": [["Si", 0.9997, 0.5019, 0.6061], ["Si", 0.163, 0.8315, 0.6068], ["Si", 0.0001, 0.0037, 0.6075], ["Si", 0.1656, 0.3376, 0.6058], ["Si", 0.3306, 0.6693, 0.6056], ["Si", 0.3309, 0.1659, 0.6062], ["Si", 0.4992, 0.5062, 0.6059], ["Si", 0.6697, 0.8385, 0.6051], ["Si", 0.497, 0.0003, 0.6058], ["Si", 0.6681, 0.3373, 0.5966], ["Si", 0.8304, 0.671, 0.6056], ["Si", 0.8346, 0.1712, 0.6058], ["C", 0.1642, 0.6678, 0.5915], ["C", 0.3308, 1.0, 0.5924], ["C", 0.1673, 0.1701, 0.5925], ["C", 0.3329, 0.5028, 0.5917], ["C", 0.5002, 0.8361, 0.592], ["C", 0.4988, 0.3359, 0.5925], ["C", 0.6653, 0.6692, 0.5914], ["C", 0.8353, 0.0053, 0.5918], ["C", 0.6653, 0.1679, 0.5915], ["C", 0.8342, 0.5048, 0.5914], ["C", 0.9988, 0.8357, 0.5925], ["C", 0.9989, 0.3361, 0.5916], ["Si", 0.1663, 0.6666, 0.5503], ["Si", 0.3317, 0.9988, 0.5505], ["Si", 0.1661, 0.1665, 0.5507], ["Si", 0.3333, 0.5009, 0.5503], ["Si", 0.4995, 0.8334, 0.5504], ["Si", 0.499, 0.3337, 0.5493], ["Si", 0.6663, 0.6677, 0.5501], ["Si", 0.8346, 0.0012, 0.5504], ["Si", 0.6664, 0.1659, 0.5491], ["Si", 0.8346, 0.5016, 0.5491], ["Si", 0.9998, 0.8342, 0.5507], ["Si", 0.0004, 0.3337, 0.5502], ["C", 0.1667, 0.5, 0.5363], ["C", 0.3333, 0.8333, 0.5363], ["C", 0.1667, 1.0, 0.5363], ["C", 0.3333, 0.3333, 0.5363], ["C", 0.5, 0.6667, 0.5363], ["C", 0.5, 0.1667, 0.5363], ["C", 0.6667, 0.5, 0.5363], ["C", 0.8333, 0.8333, 0.5363], ["C", 0.6667, 1.0, 0.5363], ["C", 0.8333, 0.3333, 0.5363], ["C", 0.0, 0.6667, 0.5363], ["C", 0.0, 0.1667, 0.5363], ["Si", 0.1667, 0.5, 0.4944], ["Si", 0.3333, 0.8333, 0.4944], ["Si", 0.1667, 1.0, 0.4944], ["Si", 0.3333, 0.3333, 0.4944], ["Si", 0.5, 0.6667, 0.4944], ["Si", 0.5, 0.1667, 0.4944], ["Si", 0.6667, 0.5, 0.4944], ["Si", 0.8333, 0.8333, 0.4944], ["Si", 0.6667, 1.0, 0.4944], ["Si", 0.8333, 0.3333, 0.4944], ["Si", 0.0, 0.6667, 0.4944], ["Si", 0.0, 0.1667, 0.4944], ["C", 0.1667, 0.6667, 0.4805], ["C", 0.3333, 0.0, 0.4805], ["C", 0.1667, 0.1667, 0.4805], ["C", 0.3333, 0.5, 0.4805], ["C", 0.5, 0.8333, 0.4805], ["C", 0.5, 0.3333, 0.4805], ["C", 0.6667, 0.6667, 0.4805], ["C", 0.8333, 0.0, 0.4805], ["C", 0.6667, 0.1667, 0.4805], ["C", 0.8333, 0.5, 0.4805], ["C", 0.0, 0.8333, 0.4805], ["C", 0.0, 0.3333, 0.4805], ["Si", 0.1667, 0.6667, 0.4387], ["Si", 0.3333, 0.0, 0.4387], ["Si", 0.1667, 0.1667, 0.4387], ["Si", 0.3333, 0.5, 0.4387], ["Si", 0.5, 0.8333, 0.4387], ["Si", 0.5, 0.3333, 0.4387], ["Si", 0.6667, 0.6667, 0.4387], ["Si", 0.8333, 0.0, 0.4387], ["Si", 0.6667, 0.1667, 0.4387], ["Si", 0.8333, 0.5, 0.4387], ["Si", 0.0, 0.8333, 0.4387], ["Si", 0.0, 0.3333, 0.4387], ["C", 1.0, 0.5, 0.425], ["C", 0.1667, 0.8333, 0.425], ["C", 0.0, 0.0, 0.425], ["C", 0.1667, 0.3333, 0.425], ["C", 0.3333, 0.6667, 0.425], ["C", 0.3333, 0.1667, 0.425], ["C", 0.5, 0.5, 0.425], ["C", 0.6667, 0.8333, 0.425], ["C", 0.5, 1.0, 0.425], ["C", 0.6667, 0.3333, 0.425], ["C", 0.8333, 0.6667, 0.425], ["C", 0.8333, 0.1667, 0.425], ["Si", 1.0, 0.5, 0.3831], ["Si", 0.1667, 0.8333, 0.3831], ["Si", 0.0, 0.0, 0.3831], ["Si", 0.1667, 0.3333, 0.3831], ["Si", 0.3333, 0.6667, 0.3831], ["Si", 0.3333, 0.1667, 0.3831], ["Si", 0.5, 0.5, 0.3831], ["Si", 0.6667, 0.8333, 0.3831], ["Si", 0.5, 1.0, 0.3831], ["Si", 0.6667, 0.3333, 0.3831], ["Si", 0.8333, 0.6667, 0.3831], ["Si", 0.8333, 0.1667, 0.3831], ["C", 0.1667, 0.6667, 0.3692], ["C", 0.3333, 0.0, 0.3692], ["C", 0.1667, 0.1667, 0.3692], ["C", 0.3333, 0.5, 0.3692], ["C", 0.5, 0.8333, 0.3692], ["C", 0.5, 0.3333, 0.3692], ["C", 0.6667, 0.6667, 0.3692], ["C", 0.8333, 0.0, 0.3692], ["C", 0.6667, 0.1667, 0.3692], ["C", 0.8333, 0.5, 0.3692], ["C", 0.0, 0.8333, 0.3692], ["C", 0.0, 0.3333, 0.3692], ["H", 0.1667, 0.6667, 0.3455], ["H", 0.3333, 0.0, 0.3455], ["H", 0.1667, 0.1667, 0.3455], ["H", 0.3333, 0.5, 0.3455], ["H", 0.5, 0.8333, 0.3455], ["H", 0.5, 0.3333, 0.3455], ["H", 0.6667, 0.6667, 0.3455], ["H", 0.8333, 0.0, 0.3455], ["H", 0.6667, 0.1667, 0.3455], ["H", 0.8333, 0.5, 0.3455], ["H", 0.0, 0.8333, 0.3455], ["H", 0.0, 0.3333, 0.3455], ["Si", 0.9983, 0.493, 0.0003], ["Si", 0.1713, 0.8318, 0.0011], ["Si", 0.0013, 0.9973, 0.0015], ["Si", 0.1638, 0.3294, 0.0014], ["Si", 0.334, 0.6629, 0.0], ["Si", 0.3301, 0.1614, 0.9999], ["Si", 0.4985, 0.4964, 0.0007], ["Si", 0.67, 0.8338, 1.0], ["Si", 0.4985, 0.9962, 0.0004], ["Si", 0.6646, 0.3283, 0.999], ["Si", 0.8366, 0.6643, 0.9985], ["Si", 0.8338, 0.1618, 0.0009], ["C", 0.1668, 0.6622, 0.0137], ["C", 0.3347, 0.9986, 0.0147], ["C", 0.1667, 0.1645, 0.0146], ["C", 0.3328, 0.4973, 0.0141], ["C", 0.5002, 0.8302, 0.0136], ["C", 0.4993, 0.3298, 0.0134], ["C", 0.6685, 0.6645, 0.0129], ["C", 0.8346, 0.9971, 0.0148], ["C", 0.6662, 0.1636, 0.0135], ["C", 0.8318, 0.4962, 0.013], ["C", 0.0016, 0.8298, 0.0138], ["C", 0.9982, 0.3292, 0.015], ["Si", 0.1668, 0.6657, 0.0555], ["Si", 0.3337, 0.0001, 0.0558], ["Si", 0.1667, 0.1663, 0.0559], ["Si", 0.3331, 0.4997, 0.0557], ["Si", 0.4998, 0.8326, 0.0555], ["Si", 0.5, 0.3326, 0.0553], ["Si", 0.6675, 0.6664, 0.0551], ["Si", 0.8335, 0.9995, 0.0559], ["Si", 0.6665, 0.1664, 0.0554], ["Si", 0.8327, 0.4993, 0.0551], ["Si", 0.9999, 0.8323, 0.0555], ["Si", 0.9994, 0.3324, 0.056], ["C", 0.1667, 0.5, 0.0694], ["C", 0.3333, 0.8333, 0.0694], ["C", 0.1667, 1.0, 0.0694], ["C", 0.3333, 0.3333, 0.0694], ["C", 0.5, 0.6667, 0.0694], ["C", 0.5, 0.1667, 0.0694], ["C", 0.6667, 0.5, 0.0694], ["C", 0.8333, 0.8333, 0.0694], ["C", 0.6667, 1.0, 0.0694], ["C", 0.8333, 0.3333, 0.0694], ["C", 0.0, 0.6667, 0.0694], ["C", 0.0, 0.1667, 0.0694], ["Si", 0.1667, 0.5, 0.1113], ["Si", 0.3333, 0.8333, 0.1113], ["Si", 0.1667, 1.0, 0.1113], ["Si", 0.3333, 0.3333, 0.1113], ["Si", 0.5, 0.6667, 0.1113], ["Si", 0.5, 0.1667, 0.1113], ["Si", 0.6667, 0.5, 0.1113], ["Si", 0.8333, 0.8333, 0.1113], ["Si", 0.6667, 1.0, 0.1113], ["Si", 0.8333, 0.3333, 0.1113], ["Si", 0.0, 0.6667, 0.1113], ["Si", 0.0, 0.1667, 0.1113], ["C", 0.1667, 0.6667, 0.1252], ["C", 0.3333, 0.0, 0.1252], ["C", 0.1667, 0.1667, 0.1252], ["C", 0.3333, 0.5, 0.1252], ["C", 0.5, 0.8333, 0.1252], ["C", 0.5, 0.3333, 0.1252], ["C", 0.6667, 0.6667, 0.1252], ["C", 0.8333, 0.0, 0.1252], ["C", 0.6667, 0.1667, 0.1252], ["C", 0.8333, 0.5, 0.1252], ["C", 0.0, 0.8333, 0.1252], ["C", 0.0, 0.3333, 0.1252], ["Si", 0.1667, 0.6667, 0.167], ["Si", 0.3333, 0.0, 0.167], ["Si", 0.1667, 0.1667, 0.167], ["Si", 0.3333, 0.5, 0.167], ["Si", 0.5, 0.8333, 0.167], ["Si", 0.5, 0.3333, 0.167], ["Si", 0.6667, 0.6667, 0.167], ["Si", 0.8333, 0.0, 0.167], ["Si", 0.6667, 0.1667, 0.167], ["Si", 0.8333, 0.5, 0.167], ["Si", 0.0, 0.8333, 0.167], ["Si", 0.0, 0.3333, 0.167], ["C", 1.0, 0.5, 0.1808], ["C", 0.1667, 0.8333, 0.1808], ["C", 0.0, 0.0, 0.1808], ["C", 0.1667, 0.3333, 0.1808], ["C", 0.3333, 0.6667, 0.1808], ["C", 0.3333, 0.1667, 0.1808], ["C", 0.5, 0.5, 0.1808], ["C", 0.6667, 0.8333, 0.1808], ["C", 0.5, 1.0, 0.1808], ["C", 0.6667, 0.3333, 0.1808], ["C", 0.8333, 0.6667, 0.1808], ["C", 0.8333, 0.1667, 0.1808], ["Si", 1.0, 0.5, 0.2226], ["Si", 0.1667, 0.8333, 0.2226], ["Si", 0.0, 0.0, 0.2226], ["Si", 0.1667, 0.3333, 0.2226], ["Si", 0.3333, 0.6667, 0.2226], ["Si", 0.3333, 0.1667, 0.2226], ["Si", 0.5, 0.5, 0.2226], ["Si", 0.6667, 0.8333, 0.2226], ["Si", 0.5, 1.0, 0.2226], ["Si", 0.6667, 0.3333, 0.2226], ["Si", 0.8333, 0.6667, 0.2226], ["Si", 0.8333, 0.1667, 0.2226], ["C", 0.1667, 0.6667, 0.2365], ["C", 0.3333, 0.0, 0.2365], ["C", 0.1667, 0.1667, 0.2365], ["C", 0.3333, 0.5, 0.2365], ["C", 0.5, 0.8333, 0.2365], ["C", 0.5, 0.3333, 0.2365], ["C", 0.6667, 0.6667, 0.2365], ["C", 0.8333, 0.0, 0.2365], ["C", 0.6667, 0.1667, 0.2365], ["C", 0.8333, 0.5, 0.2365], ["C", 0.0, 0.8333, 0.2365], ["C", 0.0, 0.3333, 0.2365], ["H", 0.1667, 0.6667, 0.2602], ["H", 0.3333, 0.0, 0.2602], ["H", 0.1667, 0.1667, 0.2602], ["H", 0.3333, 0.5, 0.2602], ["H", 0.5, 0.8333, 0.2602], ["H", 0.5, 0.3333, 0.2602], ["H", 0.6667, 0.6667, 0.2602], ["H", 0.8333, 0.0, 0.2602], ["H", 0.6667, 0.1667, 0.2602], ["H", 0.8333, 0.5, 0.2602], ["H", 0.0, 0.8333, 0.2602], ["H", 0.0, 0.3333, 0.2602], ["O", 0.5165, 0.0461, 0.6977], ["O", 0.5389, 0.2076, 0.9065], ["Sm", 0.4024, 0.0686, 0.7393], ["Sm", 0.6977, 0.4916, 0.7312], ["O", 0.3551, 0.8397, 0.8457], ["Sm", 0.2004, 0.1191, 0.8], ["O", 0.1534, 0.3285, 0.9655], ["O", 0.6432, 0.5442, 0.9113], ["O", 0.4833, 0.5534, 0.8537], ["O", 0.6207, 0.1685, 0.8445], ["O", 0.3204, 0.8296, 0.7477], ["Y", 0.8146, 0.1794, 0.7463], ["O", 0.2016, 0.1121, 0.7497], ["O", 0.9835, 0.4991, 0.6417], ["Y", 0.9903, 0.3402, 0.6743], ["O", 0.8328, 0.1514, 0.9649], ["O", 0.685, 0.8458, 0.6407], ["O", 0.851, 0.993, 0.7558], ["O", 0.8396, 0.1573, 0.7004], ["O", 0.9914, 0.8928, 0.7951], ["Y", 0.5034, 0.5426, 0.8035], ["Sm", 0.5518, 0.6758, 0.9332], ["O", 0.0813, 0.6375, 0.918], ["Sm", 0.9819, 0.8894, 0.742], ["Sm", 0.8352, 0.4837, 0.9299], ["O", 0.5339, 0.762, 0.8045], ["O", 0.3844, 0.0694, 0.7932], ["O", 0.2315, 0.9043, 0.8994], ["Sm", 0.125, 0.6733, 0.8705], ["O", 0.9659, 0.9793, 0.9046], ["Y", 0.1629, 0.4868, 0.9328], ["O", 0.9662, 0.142, 0.8259], ["O", 0.4987, 0.5065, 0.642], ["O", 0.495, 0.9906, 0.9641], ["O", 0.8209, 0.6629, 0.6414], ["Y", 0.3227, 0.3395, 0.7332], ["Y", 0.1213, 0.618, 0.7443], ["O", 0.3921, 0.219, 0.7036], ["O", 0.148, 0.902, 0.7008], ["O", 0.3471, 0.647, 0.9012], ["Y", 0.175, 0.1026, 0.6763], ["O", 0.6931, 0.5228, 0.8155], ["Sm", 0.989, 0.9706, 0.8576], ["Sm", 0.2634, 0.3691, 0.8636], ["O", 0.0095, 0.0119, 0.6432], ["O", 0.6594, 0.0627, 0.7861], ["Sm", 0.4066, 0.0664, 0.868], ["Y", 0.6633, 0.1241, 0.9327], ["Sm", 0.9397, 0.6495, 0.8045], ["Y", 0.5111, 0.7821, 0.8636], ["Y", 0.3939, 0.8571, 0.7958], ["O", 0.1581, 0.6448, 0.7952], ["Y", 0.6631, 0.6803, 0.6737], ["Y", 0.4455, 0.3143, 0.933], ["Sm", 0.7233, 0.6012, 0.8643], ["O", 0.0329, 0.3812, 0.7543], ["Y", 0.6714, 0.9957, 0.6731], ["O", 0.0058, 0.9968, 0.9653], ["Sm", 0.3248, 0.8286, 0.6785], ["O", 0.6754, 0.8404, 0.9641], ["O", 0.8322, 0.726, 0.7051], ["O", 0.1878, 0.838, 0.9652], ["O", 0.2474, 0.1424, 0.8511], ["O", 0.3443, 0.1728, 0.6423], ["O", 0.1621, 0.3479, 0.6416], ["O", 0.6583, 0.3203, 0.962], ["O", 0.5066, 0.012, 0.6419], ["O", 0.6567, 0.2668, 0.748], ["Sm", 0.0771, 0.3979, 0.8038], ["O", 0.5067, 0.4212, 0.7643], ["O", 0.5029, 0.5104, 0.7043], ["O", 0.1594, 0.8229, 0.6429], ["O", 0.1359, 0.591, 0.6951], ["O", 0.5064, 0.7652, 0.6866], ["O", 0.2366, 0.3196, 0.9115], ["O", 0.852, 0.6666, 0.9617], ["O", 0.3365, 0.6586, 0.9626], ["O", 0.9948, 0.48, 0.9645], ["O", 0.4909, 0.4939, 0.9643], ["O", 0.8705, 0.3968, 0.8129], ["Sm", 0.5545, 0.2412, 0.6712], ["Y", 0.9702, 0.664, 0.6746], ["O", 0.556, 0.9287, 0.9036], ["O", 0.8234, 0.1783, 0.6416], ["O", 0.2763, 0.3658, 0.8065], ["Y", 0.337, 0.5182, 0.6727], ["Sm", 0.8478, 0.2941, 0.862], ["Sm", 0.0377, 0.8515, 0.9338], ["O", 0.8949, 0.2737, 0.9114], ["O", 0.7422, 0.8348, 0.8513], ["O", 0.9773, 0.7542, 0.8514], ["O", 0.3234, 0.1566, 0.9641], ["Sm", 0.6309, 0.2645, 0.7997], ["O", 0.107, 0.4509, 0.8554], ["O", 0.3244, 0.6706, 0.6411], ["O", 0.766, 0.4338, 0.6877], ["Y", 0.3399, 0.8337, 0.9315], ["Y", 0.0028, 0.1531, 0.935], ["Y", 0.7731, 0.9525, 0.8015], ["O", 0.8551, 0.4921, 0.8781], ["O", 0.9308, 0.6436, 0.7535], ["O", 0.1765, 0.3114, 0.6966]]}, "definitions": "The barrier for holes is the channel's valence edge less the insulator's, and that for electrons is the insulator's conduction edge less the channel's. By our own rule, the glass's valence edge passes over one filled level for every 20 anions, which in oxides usually puts it 0.2 to 0.7 eV under the highest, and with nitrogen can put it further. Its conduction edge passes over up to as many empty levels that are spread over fewer than ten atoms.", "notes_on_the_results": {"caveats": ["Half or more of this design's stacks partly crystallised, so its mean barriers aren't those of a wholly amorphous insulator."]}, "run_times": ["r²SCAN and HSE06 on the channel's crystal in our DFT code (8 atoms): 8 s on 16 vCPUs (Intel Xeon).", "melt, quench and vibrations of the glass with PET-MAD, 6 runs (95 atoms): 977 to 1,296 s each on 4 vCPUs (AMD EPYC, Intel Xeon).", "r²SCAN relaxation of the glass in our DFT code, 6 runs (95 atoms): 99 to 874 s each on 16 vCPUs (AMD EPYC, Intel Xeon).", "levels of the glass in our DFT code, once with HSE06 and twice with dielectric-dependent PBE0, 6 runs (95 atoms): 330 to 660 s each on 16 vCPUs (Intel Xeon).", "melt and quench of the insulator on the channel with PET-MAD, 10 runs (270 atoms): 1,157 to 1,485 s each on 16 vCPUs (AMD EPYC).", "r²SCAN relaxation of the stack in our DFT code, 10 runs (366 atoms): 312 to 832 s each on 16 vCPUs (Intel Xeon)."]}